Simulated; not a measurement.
{"formula": "Fe4OF7", "space_group": "P2_1", "property": "band gap", "method": {"name": "HSE06, without phonons or spin–orbit coupling", "program": "dft", "known_error": "In our tests on 44 magnetic insulators of 3d metals, HSE06 missed the measured gap, mostly an edge of absorption, by 0.7 eV on average, and was usually too wide."}, "notes": ["Coordinates of k are in the reciprocal axes of the conventional cell.", "The remaining notes are on the crystal's structure and ground state.", "r²SCAN+U can choose the wrong magnetic order, or give one to a crystal that really has none."], "values": {"band_gap_eV": 1.72, "gap_type": "direct", "valence_top_at": "zone-boundary point k = (0, 0.5, 0)", "conduction_bottom_at": "zone-boundary point k = (0, 0.5, 0)", "least_direct_gap_eV": 1.72, "sizes_of_the_largest_moments_within_atomic_spheres_μB": {"Fe": 3.85, "O": 0.2}}, "structure": {"cell": {"a": 6.472, "b": 4.698, "c": 9.425, "beta": 90.05}, "sites": [["Fe", "2a", 0.1042, 0, 0.1363], ["Fe", "2a", 0.1247, 0.9622, 0.6343], ["Fe", "2a", 0.3707, 0.5036, 0.871], ["Fe", "2a", 0.3721, 0.4808, 0.3786], ["O", "2a", 0.1123, 0.6763, 0.781], ["F", "2a", 0.1107, 0.2644, 0.9704], ["F", "2a", 0.1282, 0.2691, 0.4821], ["F", "2a", 0.1318, 0.6882, 0.2728], ["F", "2a", 0.3555, 0.1894, 0.2187], ["F", "2a", 0.3597, 0.7993, 0.0303], ["F", "2a", 0.3789, 0.7746, 0.5284], ["F", "2a", 0.385, 0.1818, 0.7311]], "relaxed_in": "r²SCAN+U (U = 2.5 eV on Fe)", "starting_structure": "a calculated one from the Alexandria database"}, "ground_state": {"method": "r²SCAN+U", "program": "dft", "energy_above_hull_meV_per_atom": 38, "band_gap_eV": 1.14, "magnetic_order": "antiferromagnetic"}, "notes_on_the_results": {"notes": ["The conduction bands are as low at the zone-boundary point k = (0.5, 0.5, −0.5), to within 0.01 eV.", "The remaining notes are on the crystal's structure and ground state.", "Another structure of this formula, one from the Materials Project in space group Cm, lies 7 meV per atom below the crystal."]}, "run_times": {"this_property": ["HSE06 single point with band energies (24 atoms, 32 k-points, bands at 4 k-points, spin-polarised): 89 s on 16 vCPUs (AMD EPYC)."]}}